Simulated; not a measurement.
{"formula": "Cs3USe4", "space_group": "P2/c", "property": "relaxed structure and formation energy", "method": {"name": "r²SCAN+rVV10", "program": "dft", "known_error": "On compounds of Pa to Cm in our tests, with or without rVV10, it missed over 50 measured formation enthalpies by 0.07 to 0.08 eV per atom and 147 volumes by 2.2% on average. Its competing phases and elements may have used any of our builds. Put on one zero, their energies agreed within 0.13 meV per atom in nine of ten, but about one magnetic run in fifty ended in another state."}, "notes": ["A learned potential took the relaxation's first steps, and DFT finished it. No distortion of lower symmetry was looked for, except any that an order of spins or orbitals brings, so the crystal may be unstable against one.", "The values with spin–orbit coupling rest on a further run, with no atom moved and the spins started along c. All the others leave it out. With Pa to Cm we haven't tested the coupling's effect on the formation energy against measurement, and it can differ much between functionals and between programs.", "The hull is built from a list of measured and predicted phases of these elements, in the same method. Most of those were relaxed by a learned potential and then loosely by DFT, which in a few left the potential's cell as it was.", "In our tests the cohesive energies of Th to Cm missed by up to 1 eV per atom.", "A label such as Cs1 counts that element's sites, in the structure's order.", "The formation energy is relative to bcc Cs, α-U and trigonal Se.", "Our list of phases has no other structure of this formula, so none was compared.", "A partly filled 5f shell has several states in r²SCAN, and a calculation can end in one that is up to 0.1 eV per atom above the lowest, with another gap and another ranking of the magnetic orders.", "The moments on uranium are the spins alone, without the orbital moment, which opposes the spin and is usually as large or larger. The real moments on uranium, and their order, may be quite different, or they may vanish.", "Uranium has no stable isotope, so this crystal is radioactive.", "Its gap is called direct or indirect in the zone of the magnetic cell, which is twice as large as the crystal's primitive cell and folds its bands. r²SCAN puts the filled 5f levels of uranium too high and the empty ones too low, so the real gap may be much wider than r²SCAN's.", "With spin–orbit coupling a gap in r²SCAN+rVV10 is usually too narrow, so it needn't be nearer the real one than the gap without.", "r²SCAN+rVV10 can choose the wrong magnetic order, or give one to a crystal that really has none."], "caution": "Some of these results are doubtful; see the notes after them.", "structure": {"cell": {"a": 8.707, "b": 9.75, "c": 7.63, "beta": 108.41}, "sites": [["Cs", "2e", 0, 0.0979, 0.25], ["Cs", "2e", 0, 0.6051, 0.25], ["Cs", "2f", 0.5, 0.3953, 0.25], ["U", "2f", 0.5, 0.89, 0.25], ["Se", "4g", 0.2893, 0.3008, 0.5582], ["Se", "4g", 0.3264, 0.097, 0.007]], "relaxed_in": "r²SCAN+rVV10", "before_relaxation": {"source": "a guess, made by putting other elements into another crystal's structure, and relaxing or resizing it with learned potentials", "space_group": "P2/c", "cell": {"a": 8.761, "b": 9.828, "c": 7.776, "beta": 108.91}, "sites": [["Cs", "2e", 0, 0.1116, 0.25], ["Cs", "2e", 0, 0.618, 0.25], ["Cs", "2f", 0.5, 0.389, 0.25], ["U", "2f", 0.5, 0.8895, 0.25], ["Se", "4g", 0.2948, 0.3047, 0.5603], ["Se", "4g", 0.3229, 0.0936, 0.0004]]}}, "values": {"formation_energy_eV_per_atom": -1.49, "energy_above_hull_meV_per_atom": 0, "cohesive_energy_eV_per_atom": 3.88, "band_gap_eV": 1.18, "gap_is_direct": true, "least_direct_gap_eV": 1.18, "density_g_per_cm3": 5.15, "volume_Å3_per_atom": 38.41, "magnetic_order": "antiferromagnetic", "kind_of_order_is_decided_in_this_method": true, "net_moment_μB_per_formula_unit": 0.0, "formation_energy_with_spin_orbit_eV_per_atom": -1.503, "band_gap_with_spin_orbit_eV": 1.0, "dimensions_of_bonding": 3, "is_polar": false, "nearest_neighbours_Å": {"U–Se": 2.7, "Cs–Se": 3.41}, "neighbours": {"Cs1": "6 Se (4 at 3.47 and 2 at 3.85 Å)", "Cs2": "6 Se (2 at 3.41, 2 at 4.10 and 2 at 4.12 Å, the nearest two 149° apart)", "Cs3": "6 Se (2 at 3.52, 2 at 3.53 and 2 at 3.55 Å)", "U": "6 Se (2 at 2.70 and 4 at 2.83 Å) [USe₆ octahedron, angles 79 to 97°]", "Se1": "1 U at 2.70 Å and 5 Cs (4 at 3.41 to 3.55 and 1 at 4.12 Å)", "Se2": "2 U at 2.83 Å (101° apart) and 4 Cs at 3.47 to 4.10 Å"}, "lowest_mixture_of_other_formulas": [{"formula": "Cs4USe5", "space_group": "P-1", "share_of_atoms": 0.625, "formation_energy_eV_per_atom": -1.406, "structure_is_by_analogy": true}, {"formula": "Cs2USe3", "space_group": "C2/m", "share_of_atoms": 0.375, "formation_energy_eV_per_atom": -1.557, "structure_is_by_analogy": true}], "energy_above_that_mixture_meV_per_atom": -27}, "notes_on_the_results": {"notes": ["Through its 6 Se, U shares edges with 2 U. That count leaves out Cs.", "Its band edges weren't searched for again with spin–orbit coupling, so its gap with that may be too wide."]}, "run_times": {"relaxation_and_ground_state": ["The learned potential PET-OMat, first guess at the structure, which DFT may not use (16 atoms): 10 s on 4 vCPUs (AMD EPYC).", "r²SCAN+rVV10 single point, 13 runs (spin-polarised): from 16 s (16 atoms, 24 k-points, light settings) to 44 s (16 atoms, 64 k-points) on 16 vCPUs (Intel Xeon), summing to 5.3 min.", "r²SCAN+rVV10 single point (16 atoms, 24 k-points, light settings): 24 s on 4 vCPUs (Intel Xeon).", "r²SCAN+rVV10 relaxation, 4 runs (spin-polarised): from 2.5 min (16 atoms, 72 k-points, 2 steps) to 8.2 min (16 atoms, 36 k-points, 9 steps) on 16 vCPUs (Intel Xeon), summing to 20 min.", "r²SCAN+rVV10 single point with band energies, 3 runs (32 atoms, spin-polarised): from 39 s (6 k-points, bands at 12 k-points) to 2.7 min (36 k-points, bands at 30 k-points) on 16 vCPUs (Intel Xeon), summing to 6.0 min.", "r²SCAN+rVV10+SOC single point with band energies (32 atoms, 6 k-points, bands at 12 k-points): 2.3 min on 16 vCPUs (Intel Xeon).", "Together these used 9.0 vCPU-hours."]}}